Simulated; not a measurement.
{"material": "Si₀.₉₃₇₅Sn₀.₀₆₂₅/Si₀.₃₇₅Ge₀.₆₂₅ on Si₀.₅Ge₀.₅(001)", "family": "junctions of silicon, germanium and tin", "design": {"substrate": "Si0.5Ge0.5", "face": "001", "first": "Si0.9375Sn0.0625", "second": "Si0.375Ge0.625"}, "junction": "Si₀.₉₃₇₅Sn₀.₀₆₂₅/Si₀.₃₇₅Ge₀.₆₂₅ on Si₀.₅Ge₀.₅(001)", "substrate": "Si0.5Ge0.5", "face": "001", "method": "VASP. Each layer is strained to the substrate's lattice and relaxed in r²SCAN+rVV10. Its band edges are HSE06's, plus the shift that spin–orbit coupling gives the valence edge in r²SCAN. A superlattice of the two, relaxed in r²SCAN, lines them up. An alloy's conduction edge is the centre of its lowest unfolded valley. Its valence edge comes from the centre of its cell's three top levels, split again by the standard three-band formula, with its parents' calculated splitting under this strain and the cell's own strength of spin–orbit coupling.", "check_against_measurements": {"summary": "Against 19 measured junctions on (001), the barrier for holes missed by 0.10 eV on average, which passed narrowly. Most were measured by only one laboratory each, 17 have pure silicon as one side, and only three differ in tin, by up to 10%. The four barriers for electrons all join silicon to alloys with at most 35% germanium, so those in germanium-rich or tin alloys are unchecked, as are junctions of germanium with its tin alloys, the (110) face and the gaps.", "properties": {"barrier for holes": {"bar": "met", "least_change_taken_as_resolved": "0.2 eV"}, "barrier for electrons": {"bar": "missed, with only four measured junctions against the six needed, though those were 0.05 eV off on average", "least_change_taken_as_resolved": "0.2 eV"}}}, "limits": "The atoms are at rest and the interfaces abrupt. Each layer is taken as coherent and uniform, whether or not it could be grown so. This method's gaps are mostly too small, by up to about 0.3 eV in cubic III–V compounds, 0.5 in cubic II–VI ones and 0.9 in ZnO, so it can close a narrow gap that is really open. Against the centre of the top levels in cells of 256 atoms, in r²SCAN without spin–orbit coupling, an alloy's valence edge was mostly within 0.04 eV, but up to 0.12 too low in alloys of very unlike anions, whose highest, partly localised level lay up to 0.18 above it. The small cell also mixes the valleys, so the conduction edge can lie 0.3 eV above the cell's lowest level, and is then uncertain by about 0.1.", "definition": "A barrier is the step in energy that a carrier meets in passing from the first layer into the second, as the mean of the superlattice's two interfaces. For electrons it is the second layer's conduction edge less the first's, and for holes the first layer's valence edge less the second's.", "barriers_eV": {"HSE06": {"electrons": 0.405, "holes": -0.279}, "HSE06 with spin–orbit coupling": {"electrons": 0.405, "holes": -0.328}}, "alignment_as_calculated": "of type II, with electrons in the first layer and holes in the second, whose edges lie 0.53 eV apart", "first_layer": {"material": "Si0.9375Sn0.0625", "cell": "one special quasirandom structure of 32 atoms", "unstrained_a_by_Vegards_law_A": 5.5, "mean_strain_in_plane_percent": 0.75, "strain_along_growth_axis_percent": -0.62, "mean_tensile_stress_in_plane_GPa": 1.3, "mean_bond_lengths_A": {"Si–Si": 2.37, "Si–Sn": 2.532}, "band_gap_eV": {"HSE06": 0.879, "HSE06 with spin–orbit coupling": 0.859}, "HSE06_valleys_above_conduction_edge_eV": {"Δ": [0.16, 0.16, 0.0], "X": [0.29, 0.26, 0.13], "L": [0.97, 0.98, 0.98, 0.97], "Γ": [2.06]}, "splitting_of_top_two_valence_bands_from_its_parents_under_this_strain_eV": 0.075, "small_cells_own_highest_level_above_the_valence_edge_eV": -0.007, "structure_before_relaxing": {"cell_A": [[7.836, 0.0, 0.0], [0.0, 7.836, 0.0], [0.0, 0.0, 10.923]], "symbols": ["Si", "Si", "Si", "Si", "Si", "Si", "Si", "Si", "Si", "Si", "Si", "Si", "Si", "Si", "Si", "Si", "Si", "Si", "Si", "Si", "Si", "Sn", "Si", "Si", "Si", "Si", "Si", "Si", "Si", "Si", "Si", "Sn"], "positions_A": [[0.0, 0.0, 0.683], [1.959, 0.0, 2.048], [1.959, 1.959, 3.414], [0.0, 1.959, 4.779], [0.0, 0.0, 6.144], [1.959, 0.0, 7.51], [1.959, 1.959, 8.875], [0.0, 1.959, 10.241], [0.0, 3.918, 0.683], [1.959, 3.918, 2.048], [1.959, 5.877, 3.414], [0.0, 5.877, 4.779], [0.0, 3.918, 6.144], [1.959, 3.918, 7.51], [1.959, 5.877, 8.875], [0.0, 5.877, 10.241], [3.918, 0.0, 0.683], [5.877, 0.0, 2.048], [5.877, 1.959, 3.414], [3.918, 1.959, 4.779], [3.918, 0.0, 6.144], [5.877, 0.0, 7.51], [5.877, 1.959, 8.875], [3.918, 1.959, 10.241], [3.918, 3.918, 0.683], [5.877, 3.918, 2.048], [5.877, 5.877, 3.414], [3.918, 5.877, 4.779], [3.918, 3.918, 6.144], [5.877, 3.918, 7.51], [5.877, 5.877, 8.875], [3.918, 5.877, 10.241]]}, "structure_after_relaxing": {"cell_A": [[7.836, 0.0, 0.0], [0.0, 7.836, 0.0], [0.0, 0.0, 10.931]], "symbols": ["Si", "Si", "Si", "Si", "Si", "Si", "Si", "Si", "Si", "Si", "Si", "Si", "Si", "Si", "Si", "Si", "Si", "Si", "Si", "Si", "Si", "Sn", "Si", "Si", "Si", "Si", "Si", "Si", "Si", "Si", "Si", "Sn"], "positions_A": [[0.001, 0.003, 0.682], [1.943, 0.02, 2.074], [1.94, 1.978, 3.416], [0.018, 1.974, 4.753], [0.11, 0.015, 6.023], [1.935, 0.021, 7.48], [1.953, 1.965, 8.882], [0.017, 1.979, 10.277], [0.024, 3.915, 0.711], [1.944, 3.9, 2.079], [1.959, 5.859, 3.389], [0.018, 5.857, 4.751], [0.003, 3.895, 6.122], [1.939, 3.902, 7.486], [1.845, 5.878, 8.778], [0.027, 5.856, 10.272], [3.92, 0.117, 0.779], [5.895, 0.02, 2.076], [5.895, 1.959, 3.443], [3.898, 1.975, 4.758], [3.801, -0.002, 6.054], [5.892, 0.019, 7.492], [5.876, 2.073, 8.986], [3.897, 1.983, 10.284], [3.903, 3.808, 0.809], [5.897, 3.9, 2.081], [5.875, 5.879, 3.416], [3.898, 5.859, 4.756], [3.915, 3.917, 6.15], [5.898, 3.891, 7.492], [6.001, 5.753, 8.882], [3.899, 5.863, 10.271]]}}, "second_layer": {"material": "Si0.375Ge0.625", "cell": "one special quasirandom structure of 32 atoms", "unstrained_a_by_Vegards_law_A": 5.568, "mean_strain_in_plane_percent": -0.48, "strain_along_growth_axis_percent": 0.1, "mean_tensile_stress_in_plane_GPa": -0.6, "mean_bond_lengths_A": {"Ge–Ge": 2.434, "Si–Ge": 2.393, "Si–Si": 2.361}, "band_gap_eV": {"HSE06": 1.005, "HSE06 with spin–orbit coupling": 0.936}, "HSE06_valleys_above_conduction_edge_eV": {"Δ": [0.0, 0.0, 0.02], "X": [0.12, 0.11, 0.11], "L": [0.3, 0.26, 0.3, 0.31], "Γ": [1.15]}, "splitting_of_top_two_valence_bands_from_its_parents_under_this_strain_eV": 0.042, "small_cells_own_highest_level_above_the_valence_edge_eV": 0.0, "structure_before_relaxing": {"cell_A": [[7.836, 0.0, 0.0], [0.0, 7.836, 0.0], [0.0, 0.0, 11.187]], "symbols": ["Si", "Ge", "Ge", "Ge", "Ge", "Ge", "Si", "Ge", "Si", "Ge", "Si", "Ge", "Ge", "Ge", "Ge", "Ge", "Si", "Si", "Si", "Ge", "Ge", "Ge", "Ge", "Si", "Si", "Ge", "Ge", "Si", "Ge", "Si", "Ge", "Si"], "positions_A": [[0.0, 0.0, 0.699], [1.959, 0.0, 2.098], [1.959, 1.959, 3.496], [0.0, 1.959, 4.894], [0.0, 0.0, 6.293], [1.959, 0.0, 7.691], [1.959, 1.959, 9.089], [0.0, 1.959, 10.488], [0.0, 3.918, 0.699], [1.959, 3.918, 2.098], [1.959, 5.877, 3.496], [0.0, 5.877, 4.894], [0.0, 3.918, 6.293], [1.959, 3.918, 7.691], [1.959, 5.877, 9.089], [0.0, 5.877, 10.488], [3.918, 0.0, 0.699], [5.877, 0.0, 2.098], [5.877, 1.959, 3.496], [3.918, 1.959, 4.894], [3.918, 0.0, 6.293], [5.877, 0.0, 7.691], [5.877, 1.959, 9.089], [3.918, 1.959, 10.488], [3.918, 3.918, 0.699], [5.877, 3.918, 2.098], [5.877, 5.877, 3.496], [3.918, 5.877, 4.894], [3.918, 3.918, 6.293], [5.877, 3.918, 7.691], [5.877, 5.877, 9.089], [3.918, 5.877, 10.488]]}, "structure_after_relaxing": {"cell_A": [[7.836, 0.0, 0.0], [0.0, 7.836, 0.0], [0.0, 0.0, 11.148]], "symbols": ["Si", "Ge", "Ge", "Ge", "Ge", "Ge", "Si", "Ge", "Si", "Ge", "Si", "Ge", "Ge", "Ge", "Ge", "Ge", "Si", "Si", "Si", "Ge", "Ge", "Ge", "Ge", "Si", "Si", "Ge", "Ge", "Si", "Ge", "Si", "Ge", "Si"], "positions_A": [[-0.025, 0.001, 0.723], [1.97, -0.03, 2.063], [1.962, 1.964, 3.459], [-0.035, 1.96, 4.843], [0.005, 0.003, 6.277], [1.972, 0.028, 7.7], [1.99, 1.957, 9.104], [0.023, 1.959, 10.479], [0.003, 3.918, 0.708], [1.97, 3.95, 2.061], [1.988, 5.873, 3.48], [0.024, 5.875, 4.85], [-0.026, 3.915, 6.295], [1.971, 3.892, 7.699], [1.985, 5.881, 9.11], [-0.013, 5.878, 10.502], [3.943, 0.004, 0.677], [5.867, 0.024, 2.057], [5.872, 1.934, 3.431], [3.952, 1.959, 4.842], [3.913, -0.024, 6.24], [5.864, -0.008, 7.676], [5.846, 1.986, 9.075], [3.898, 1.96, 10.478], [3.915, 3.915, 0.662], [5.867, 3.892, 2.056], [5.848, 5.903, 3.454], [3.897, 5.875, 4.847], [3.944, 3.941, 6.258], [5.865, 3.925, 7.676], [5.849, 5.849, 9.081], [3.929, 5.877, 10.5]]}}, "superlattice_before_relaxing": {"cell_A": [[7.836, 0.0, 0.0], [0.0, 7.836, 0.0], [0.0, 0.0, 33.118]], "symbols": ["Si", "Si", "Si", "Si", "Si", "Si", "Si", "Si", "Si", "Si", "Si", "Si", "Si", "Si", "Si", "Si", "Si", "Si", "Si", "Si", "Si", "Sn", "Si", "Si", "Si", "Si", "Si", "Si", "Si", "Si", "Si", "Sn", "Si", "Si", "Si", "Si", "Si", "Si", "Si", "Si", "Si", "Si", "Si", "Si", "Si", "Si", "Si", "Si", "Si", "Ge", "Ge", "Ge", "Ge", "Ge", "Si", "Ge", "Si", "Ge", "Si", "Ge", "Ge", "Ge", "Ge", "Ge", "Si", "Si", "Si", "Ge", "Ge", "Ge", "Ge", "Si", "Si", "Ge", "Ge", "Si", "Ge", "Si", "Ge", "Si", "Si", "Ge", "Ge", "Ge", "Si", "Ge", "Si", "Ge", "Si", "Si", "Si", "Ge", "Si", "Ge", "Ge", "Si"], "positions_A": [[0.001, 0.003, 0.682], [1.943, 0.02, 2.074], [1.94, 1.978, 3.416], [0.018, 1.974, 4.753], [0.11, 0.015, 6.023], [1.935, 0.021, 7.48], [1.953, 1.965, 8.882], [0.017, 1.979, 10.277], [0.024, 3.915, 0.711], [1.944, 3.9, 2.079], [1.959, 5.859, 3.389], [0.018, 5.857, 4.751], [0.003, 3.895, 6.122], [1.939, 3.902, 7.486], [1.845, 5.878, 8.778], [0.027, 5.856, 10.272], [3.92, 0.117, 0.779], [5.895, 0.02, 2.076], [5.895, 1.959, 3.443], [3.898, 1.975, 4.758], [3.801, 7.835, 6.054], [5.892, 0.019, 7.492], [5.876, 2.073, 8.986], [3.897, 1.983, 10.284], [3.903, 3.808, 0.809], [5.897, 3.9, 2.081], [5.875, 5.879, 3.416], [3.898, 5.859, 4.756], [3.915, 3.917, 6.15], [5.898, 3.891, 7.492], [6.001, 5.753, 8.882], [3.899, 5.863, 10.271], [0.001, 0.003, 11.613], [1.943, 0.02, 13.005], [1.94, 1.978, 14.347], [0.018, 1.974, 15.685], [0.024, 3.915, 11.642], [1.944, 3.9, 13.01], [1.959, 5.859, 14.321], [0.018, 5.857, 15.682], [3.92, 0.117, 11.71], [5.895, 0.02, 13.008], [5.895, 1.959, 14.374], [3.898, 1.975, 15.689], [3.903, 3.808, 11.741], [5.897, 3.9, 13.012], [5.875, 5.879, 14.347], [3.898, 5.859, 15.687], [7.812, 0.001, 17.12], [1.97, 7.806, 18.46], [1.962, 1.964, 19.856], [7.801, 1.96, 21.24], [0.005, 0.003, 22.674], [1.972, 0.028, 24.097], [1.99, 1.957, 25.501], [0.023, 1.959, 26.876], [0.003, 3.918, 17.105], [1.97, 3.95, 18.458], [1.988, 5.873, 19.877], [0.024, 5.875, 21.247], [7.81, 3.915, 22.692], [1.971, 3.892, 24.096], [1.985, 5.881, 25.507], [7.823, 5.878, 26.899], [3.943, 0.004, 17.074], [5.867, 0.024, 18.454], [5.872, 1.934, 19.828], [3.952, 1.959, 21.239], [3.913, 7.812, 22.637], [5.864, 7.828, 24.073], [5.846, 1.986, 25.472], [3.898, 1.96, 26.875], [3.915, 3.915, 17.059], [5.867, 3.892, 18.453], [5.848, 5.903, 19.851], [3.897, 5.875, 21.244], [3.944, 3.941, 22.656], [5.865, 3.925, 24.073], [5.849, 5.849, 25.478], [3.929, 5.877, 26.897], [7.812, 0.001, 28.268], [1.97, 7.806, 29.607], [1.962, 1.964, 31.003], [7.801, 1.96, 32.388], [0.003, 3.918, 28.253], [1.97, 3.95, 29.606], [1.988, 5.873, 31.025], [0.024, 5.875, 32.395], [3.943, 0.004, 28.222], [5.867, 0.024, 29.602], [5.872, 1.934, 30.976], [3.952, 1.959, 32.387], [3.915, 3.915, 28.206], [5.867, 3.892, 29.601], [5.848, 5.903, 30.998], [3.897, 5.875, 32.392]]}, "superlattice_after_relaxing": {"cell_A": [[7.836, 0.0, 0.0], [0.0, 7.836, 0.0], [0.0, 0.0, 33.118]], "symbols": ["Si", "Si", "Si", "Si", "Si", "Si", "Si", "Si", "Si", "Si", "Si", "Si", "Si", "Si", "Si", "Si", "Si", "Si", "Si", "Si", "Si", "Sn", "Si", "Si", "Si", "Si", "Si", "Si", "Si", "Si", "Si", "Sn", "Si", "Si", "Si", "Si", "Si", "Si", "Si", "Si", "Si", "Si", "Si", "Si", "Si", "Si", "Si", "Si", "Si", "Ge", "Ge", "Ge", "Ge", "Ge", "Si", "Ge", "Si", "Ge", "Si", "Ge", "Ge", "Ge", "Ge", "Ge", "Si", "Si", "Si", "Ge", "Ge", "Ge", "Ge", "Si", "Si", "Ge", "Ge", "Si", "Ge", "Si", "Ge", "Si", "Si", "Ge", "Ge", "Ge", "Si", "Ge", "Si", "Ge", "Si", "Si", "Si", "Ge", "Si", "Ge", "Ge", "Si"], "positions_A": [[-0.005, -0.006, 0.74], [1.965, -0.007, 2.063], [1.975, 1.991, 3.354], [0.02, 1.981, 4.681], [0.112, 0.031, 5.992], [1.929, 0.027, 7.467], [1.953, 1.966, 8.877], [0.023, 1.984, 10.278], [-0.02, 3.92, 0.707], [1.966, 3.921, 1.995], [1.958, 5.841, 3.378], [0.023, 5.851, 4.751], [0.003, 3.879, 6.1], [1.934, 3.895, 7.477], [1.842, 5.878, 8.765], [0.033, 5.852, 10.27], [3.92, -0.035, 0.715], [5.867, -0.018, 2.074], [5.858, 1.96, 3.396], [3.894, 1.98, 4.749], [3.796, 7.836, 6.045], [5.895, 0.024, 7.482], [5.876, 2.077, 8.99], [3.891, 1.99, 10.287], [3.935, 3.949, 0.681], [5.867, 3.933, 2.064], [5.874, 5.873, 3.439], [3.89, 5.851, 4.758], [3.913, 3.913, 6.15], [5.901, 3.885, 7.484], [6.004, 5.749, 8.877], [3.894, 5.858, 10.273], [0.005, 0.005, 11.603], [1.939, 0.025, 13.003], [1.928, 1.941, 14.401], [-0.002, 1.949, 15.76], [0.039, 3.915, 11.656], [1.938, 3.897, 13.075], [1.96, 5.898, 14.357], [-0.014, 5.891, 15.688], [3.919, 0.123, 11.708], [5.902, 0.029, 12.995], [5.913, 1.957, 14.378], [3.924, 1.949, 15.694], [3.888, 3.805, 11.764], [5.903, 3.895, 13.007], [5.88, 5.883, 14.316], [3.935, 5.89, 15.683], [7.808, -0.019, 17.077], [1.969, 7.798, 18.429], [1.958, 1.969, 19.817], [7.803, 1.963, 21.221], [0.008, 0.006, 22.667], [1.974, 0.03, 24.101], [1.99, 1.958, 25.514], [0.024, 1.961, 26.896], [-0.002, 3.94, 17.038], [1.969, 3.96, 18.408], [1.99, 5.87, 19.855], [0.028, 5.874, 21.238], [7.811, 3.913, 22.688], [1.973, 3.89, 24.1], [1.986, 5.88, 25.519], [7.823, 5.876, 26.922], [3.95, -0.002, 17.05], [5.872, 0.012, 18.433], [5.878, 1.938, 19.794], [3.952, 1.963, 21.21], [3.912, 7.817, 22.626], [5.864, 7.829, 24.073], [5.846, 1.987, 25.483], [3.897, 1.962, 26.895], [3.924, 3.924, 17.011], [5.872, 3.907, 18.418], [5.848, 5.901, 19.842], [3.895, 5.874, 21.235], [3.944, 3.938, 22.648], [5.864, 3.925, 24.074], [5.848, 5.848, 25.489], [3.929, 5.875, 26.918], [7.811, 0.003, 28.294], [1.97, 7.807, 29.641], [1.963, 1.953, 31.06], [7.796, 1.946, 32.455], [0.005, 3.916, 28.289], [1.971, 3.947, 29.657], [1.987, 5.882, 31.072], [0.014, 5.886, 32.446], [3.942, 0.006, 28.246], [5.865, 0.028, 29.631], [5.87, 1.926, 31.027], [3.955, 1.946, 32.461], [3.913, 3.914, 28.24], [5.865, 3.887, 29.642], [5.847, 5.909, 31.031], [3.904, 5.886, 32.444]]}, "run_times": ["r²SCAN+rVV10 relaxation of a strained layer in VASP, 2 runs (32 atoms): 780 to 1,374 s each on 16 vCPUs (AMD EPYC).", "r²SCAN and HSE06 levels of a strained layer in VASP, 2 runs (32 atoms): 600 to 2,267 s each on 16 vCPUs (AMD EPYC, Intel Xeon).", "r²SCAN levels of a strained layer, without and with spin–orbit coupling, in VASP, 2 runs (32 atoms): 213 to 756 s each on 16 vCPUs (AMD EPYC).", "r²SCAN relaxation of the superlattice in VASP (96 atoms): 618 s on 60 vCPUs (Intel Xeon)."]}